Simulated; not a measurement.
{"formula": "Zr15VO32", "space_group": "P1", "property": "magnetic ground state among collinear orders", "method": {"name": "r²SCAN+U (U = 1 eV on V)", "program": "dft", "known_error": "On oxides and halides with a U in our tests, it told rightly whether a magnet has a net moment or is an antiferromagnet in 158 of 184, missed measured ordered moments by 0.3 μB on average, and gave an order to 10 of 11 that really have none. Its competing phases and elements may have used one too. Put on one zero, their energies agreed within 0.13 meV per atom in nine of ten, but about one magnetic run in fifty ended in another state."}, "notes": ["The moments are spins alone, and a site's is that within a sphere whose radius is about 0.4 of its atom's shortest bond.", "A label such as O4 counts that element's sites, in the structure's order.", "A U can give moments to a compound with one d electron that really has none, as it does the metal SrVO₃, and VO₂, whose ions really pair."], "caution": "Some of these results are doubtful; see the notes after them.", "structure": {"cell": {"a": 5.176, "b": 10.287, "c": 10.709, "alpha": 98.96, "beta": 90.37, "gamma": 90.63}, "sites": [["Zr", "1a", 0, 0, 0], ["Zr", "1a", 0.0085, 0.0003, 0.5019], ["Zr", "1a", -0.002, 0.5074, 0.0067], ["Zr", "1a", 0.4194, 0.997, 0.7527], ["Zr", "1a", 0.4226, 0.5014, 0.254], ["Zr", "1a", 0.4222, 0.0012, 0.2502], ["Zr", "1a", 0.4922, 0.7256, 0.0388], ["Zr", "1a", 0.5141, 0.223, 0.5391], ["Zr", "1a", 0.5067, 0.7232, 0.5465], ["Zr", "1a", 0.5066, 0.2296, 0.0397], ["Zr", "1a", 0.914, 0.7165, 0.7937], ["Zr", "1a", 0.9181, 0.7271, 0.2932], ["Zr", "1a", 0.9265, 0.225, 0.7896], ["Zr", "1a", 0.9265, 0.2259, 0.2897], ["Zr", "1a", 1.0089, 0.5026, 0.5065], ["V", "1a", 0.4219, 0.4804, 0.7384], ["O", "1a", 0.1376, 0.8944, 0.8248], ["O", "1a", 0.1421, 0.8961, 0.3256], ["O", "1a", 0.1501, 0.3947, 0.3271], ["O", "1a", 0.1781, 0.4075, 0.8179], ["O", "1a", 0.2149, 0.14, 0.6591], ["O", "1a", 0.2068, 0.6373, 0.1666], ["O", "1a", 0.2091, 0.1404, 0.1577], ["O", "1a", 0.22, 0.6283, 0.6684], ["O", "1a", 0.1743, 0.6532, 0.9271], ["O", "1a", 0.2181, 0.1406, 0.9074], ["O", "1a", 0.2177, 0.6392, 0.4149], ["O", "1a", 0.2247, 0.1386, 0.4082], ["O", "1a", 0.2849, 0.3978, 0.0721], ["O", "1a", 0.284, 0.8942, 0.5755], ["O", "1a", 0.2768, 0.897, 0.0758], ["O", "1a", 0.304, 0.3962, 0.5751], ["O", "1a", 0.6594, 0.3396, 0.7161], ["O", "1a", 0.6399, 0.8323, 0.2186], ["O", "1a", 0.6502, 0.3342, 0.2162], ["O", "1a", 0.6449, 0.8319, 0.7193], ["O", "1a", 0.6702, 0.5839, 0.879], ["O", "1a", 0.7074, 0.0919, 0.882], ["O", "1a", 0.7087, 0.5877, 0.3862], ["O", "1a", 0.712, 0.0883, 0.3835], ["O", "1a", 0.7261, 0.092, 0.6354], ["O", "1a", 0.7248, 0.5863, 0.6343], ["O", "1a", 0.7179, 0.0906, 0.1324], ["O", "1a", 0.7175, 0.5912, 0.1341], ["O", "1a", 0.7821, 0.8321, 0.4701], ["O", "1a", 0.7671, 0.8337, 0.9665], ["O", "1a", 0.7946, 0.3299, 0.4688], ["O", "1a", 0.7941, 0.3325, 0.9624]], "relaxed_in": "r²SCAN+U (U = 1 eV on V)", "starting_structure": "a calculated one from the Materials Project"}, "values": {"magnetic_order": "ferromagnetic", "kind_of_order_is_decided_in_this_method": false, "net_moment_μB_per_formula_unit": 1.0, "magnetisation_T": 0.021, "site_moments_μB": {"V": 0.77, "O4": -0.06}, "list_of_orders": [{"order": "spins opposed in none of the V–V pairs at 5.18 Å, none at 10.29 Å and all at 10.71 Å", "energy_meV_per_magnetic_atom": 0.0}, {"order": "parallel spins", "energy_meV_per_magnetic_atom": 0}, {"order": "spins opposed in none of the V–V pairs at 5.18 Å, all at 10.29 Å and none at 10.71 Å", "energy_meV_per_magnetic_atom": 0.0}, {"order": "spins opposed in none of the V–V pairs at 5.18 Å, all at 10.29 Å and all at 10.71 Å", "energy_meV_per_magnetic_atom": 0.0}, {"order": "spins opposed in all of the V–V pairs at 5.18 Å, all at 10.29 Å and none at 10.71 Å", "energy_meV_per_magnetic_atom": 1.4}]}, "ground_state": {"method": "r²SCAN+U", "program": "dft", "energy_above_hull_meV_per_atom": 16}, "notes_on_the_results": {"notes": ["By their coarse meshes of k-points, the list's energies can be several meV off.", "The magnetic order is undecided, since the lowest states are too close to rank with confidence. One of them has opposed spins and no net moment, and the values are for another.", "This is the lowest state found from nine collinear starts. The list's distances and energies, per V, are from rougher runs with fewer k-points, on the structure relaxed from parallel spins. With the full k-points, and relaxed only where that promised a gain, the best other state lies within 0.1 meV per V of it. In the rougher runs, an opposed order at +1.4 meV per V has a gap in r²SCAN+U that is 0.06 eV wider than parallel spins'. The list leaves out further states, from +1.4 up.", "The electrons with a U may settle in several states, and this is the lowest that a search found in this cell."]}}